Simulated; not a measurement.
{"property": "XPS core-level shifts at a defect", "host": "α-Al₂O₃", "formula": "Al2O3", "space_group": "R-3c", "defect": "Ga on a site of Al next to a vacancy of Al", "symbol": "Ga_Al–v_Al(-3)", "charge": -3, "series": ["Core-level shifts of Ga in α-Al₂O₃", "Core-level shifts of the host's atoms around a guest on a site of Al next to a vacancy of Al in α-Al₂O₃"], "method": "Every value is calculated by DFT, and not measured, in the plane-wave PAW program VASP 6.6.1. The cell has 190 sites, on a lattice from r²SCAN in our DFT code, with one mean-value k-point, a cutoff of 410 eV, a finer grid for the density than usual and the PAW files Al_GW, Ga_d_GW and O. The start is the lowest state of this charge in an earlier search of many sites, shapes and spins, in r²SCAN and HSE06. Its relaxation is in the meta-GGA r²SCAN, as a closed shell. That state's bonds, charges and core levels are used to choose at most three atoms, within 5.5 Å of the defect. On that structure, r²SCAN, the screened hybrid HSE06 and the GGA PBEsol give each one's binding energy as the difference of two total energies (ΔSCF), without and with a whole core hole. Its electron leaves the cell, the valence electrons relax, and the atoms and the other core electrons are held. The hole has no spin, and there is no spin–orbit coupling. Such an energy holds a constant of the PAW file, so only its shift is given, from a reference in the same supercell. Our own code aligns each cell with the perfect one by its far atoms' core levels, and takes out the potential of a charged defect's images, as Kumagai and Oba's point charges (Phys. Rev. B 89, 195205) in the crystal's calculated static permittivity. Bader charges are from critic2, with the smooth valence density summed in the whole density's basins, so they can differ from all-electron ones. The warm-ups start from neutral atoms' density, which in a charged cell draws a harmless warning from VASP's mixer (BRMIX).", "definitions": "A positive shift is to a higher binding energy. It's that between two peaks of one sample, with one Fermi level, in the limit of few defects. A defect that moves the Fermi level also moves all the peaks together, which isn't counted. A charged defect's own potential is counted, with no screening by free carriers or by a nearby defect of the other sign. The initial-state part is from the Kohn–Sham core level in the ground state, and the screening part is the rest, which is negative where the electrons screen the hole better than at the reference. The final state is the one that an SCF with a closed shell reached, and there are no satellites, widths or intensities. Few atoms lie beside a dilute defect, so a shift doesn't show that its peak could be seen. A small v is a vacancy.", "lab_check": "This method missed its lab check, whose mark was a mean miss of 25%. On 36 shifts of a host's atom with one or two known bonds changed, r²SCAN's mean miss was 0.63 eV, or 56% of the measured shifts' mean size (59% in HSE06 and 52% in PBEsol). Of the 34 that were measured at 0.3 eV or more, it gave 33 the right sign and 1 almost no shift, but it gave the smaller shift of Si–H in silicon the wrong sign. All are lines of O, C, Si, Ge or As, so no metal's line was checked, and none was measured at a lone defect in a bulk crystal. They are of the same bond at a surface, at an interface or in a film, where its strain, screening and charge differ. Our shift was too large in 13 of the 14 where our defect was charged (mostly O–H), and too small in 15 of the 22 where it was neutral. On 6 shifts between two forms of a guest, mostly in heavily doped or implanted samples, r²SCAN's mean miss was 2.55 eV (89%), with every sign right. Most of that miss is from two shifts in SiO₂ between forms of opposite charge, which it made about 2.5 times too large.", "known_error": "In our tests in r²SCAN, a cell about twice as large moved 35 shifts at 16 charged defects by a mean 0.02 eV (1.5% of their mean size) and at most 0.08, and 12 shifts at 6 neutral ones by a mean 0.04 eV (6%) and at most 0.15, at a deep defect in silicon. A cutoff of 600 eV with harder PAW files for the light elements moved 20 shifts by a mean 0.01 eV (0.7%). Like atoms' core levels in the perfect cells differ by up to 0.04 eV, and mostly by under 0.01, so a shift of under 0.1 eV means little. Searching 61 defects again, with three times the random moves, found a lower state at 7 of their 183 stable charges (4%).", "lines": [{"line": "Ga 2p", "atom": "Ga2", "which": "the defect's own Ga", "neighbours_in_r²SCAN": "6 O at 1.80 to 2.18 Å", "Bader_charge_in_r²SCAN_e": 1.99, "against": "the line of Ga_Al(0) in the same crystal", "shift_eV": {"r²SCAN": -1.12, "HSE06": -1.11, "PBEsol": -1.1}, "agreement_between_methods": "The three methods agree on the sign. They span 0.02 eV, or 2% of their mean size.", "parts_in_r²SCAN_eV": {"initial_state": -1.14, "screening": 0.02}, "alignment_and_images_included_in_r²SCAN_eV": -1.05, "reference_sites_in_r²SCAN": [{"neighbours": "6 O at 1.90 to 2.05 Å", "Bader_charge_e": 1.98}]}, {"line": "O 1s", "atom": "O3", "which": "the O whose bonds the defect changes most, or one of several such, which is on or near a site of its own, 1.8 Å from the nearest part of the defect", "neighbours_in_r²SCAN": "2 Al at 1.76 to 1.83 Å and 1 Ga at 1.80 Å", "Bader_charge_in_r²SCAN_e": -1.52, "against": "the line of O in the perfect crystal", "shift_eV": {"r²SCAN": -1.93, "HSE06": -1.92, "PBEsol": -1.88}, "agreement_between_methods": "The three methods agree on the sign. They span 0.05 eV, or 3% of their mean size.", "parts_in_r²SCAN_eV": {"initial_state": -1.91, "screening": -0.02}, "alignment_and_images_included_in_r²SCAN_eV": -1.03, "reference_sites_in_r²SCAN": [{"neighbours": "4 Al at 1.86 to 1.97 Å", "Bader_charge_e": -1.68}]}, {"line": "O 1s", "atom": "O17", "which": "of the O at and around the defect, the one with the largest initial-state shift, which is on or near a site of its own, 2.1 Å from the nearest part of the defect", "neighbours_in_r²SCAN": "3 Al at 1.76 to 1.85 Å", "Bader_charge_in_r²SCAN_e": -1.65, "against": "the line of O in the perfect crystal", "shift_eV": {"r²SCAN": -2.01, "HSE06": -2.02, "PBEsol": -1.97}, "agreement_between_methods": "The three methods agree on the sign. They span 0.05 eV, or 3% of their mean size.", "parts_in_r²SCAN_eV": {"initial_state": -2.21, "screening": 0.2}, "alignment_and_images_included_in_r²SCAN_eV": -1.01, "reference_sites_in_r²SCAN": [{"neighbours": "4 Al at 1.86 to 1.97 Å", "Bader_charge_e": -1.68}]}], "structure_in_r²SCAN": {"shape": "One Al lies between the sites, with 6 O at 1.90 to 1.92 Å. One Ga lies on a 6-fold site of Al, with 6 O at 1.80 to 2.18 Å. A 6-fold site of Al is empty, 1.94 Å from the Al and 2.62 Å from the Ga. A 6-fold site of Al is empty, 1.91 Å from the Al and 5.06 Å from the Ga. The two empty sites are 3.85 Å apart. Those two atoms are 3.55 Å apart.", "largest_force_eV_per_Å": 0.02, "nearest_and_most_shifted_atoms": {"columns": "atom, x, y and z (Å from the defect's middle), Bader charge (e), and initial-state shift (eV; Al 2p, Ga 2p and O 1s) from its own site in the perfect crystal, or for one of the defect's own atoms from its reference", "rows": ["Al1 -0.559 -0.318 -0.623 +2.52 -1.04", "Ga2 1.672 0.952 1.832 +1.99 -1.14", "O3 0.948 -0.403 2.779 -1.52 -1.91", "O4 0.346 1.056 0.327 -1.60 -1.10", "O5 1.096 -0.434 -1.582 -1.68 -1.20", "O6 -1.482 -1.691 -1.576 -1.68 -1.13", "O7 -1.291 1.174 -1.586 -1.68 -1.18", "O8 0.170 -1.803 0.360 -1.68 -1.17", "O9 -2.207 -0.200 0.358 -1.68 -1.16", "O10 1.060 2.593 2.637 -1.58 -0.67", "O11 3.512 0.934 2.656 -1.60 -0.85", "O12 2.598 -0.223 0.468 -1.61 -1.00", "O13 -1.312 1.025 2.756 -1.65 -2.16", "O14 -2.102 -0.305 -3.965 -1.65 -2.14", "O15 0.207 -1.660 -3.965 -1.65 -2.15", "O16 0.225 1.015 -3.969 -1.65 -2.16", "O17 -1.352 -1.655 2.762 -1.65 -2.21", "Al18 -0.557 -0.318 -4.976 +2.53 -1.62", "Al19 -0.576 -0.329 3.789 +2.53 -1.70"]}, "references": {"Ga_Al(0)": "One Ga lies on a 6-fold site of Al, with 6 O at 1.90 to 2.05 Å."}, "primitive_cell_Å": ["-4.7596 0.0000 0.0000", "2.3798 -4.1219 0.0000", "-2.3798 1.3740 4.3321"], "supercell_matrix": [[-2, -3, -1], [0, 2, -1], [3, 0, -1]], "nearest_image_Å": 12.7}, "run_times": ["r²SCAN relaxation in VASP, with core levels and a triplet's single point, 2 runs (189 to 190 atoms): 518 to 1,226 s each on 16 vCPUs (AMD EPYC, Intel Xeon).", "r²SCAN relaxation of the perfect cell in VASP, with core levels (190 atoms): 185 s on 16 vCPUs (Intel Xeon).", "r²SCAN single point in VASP, and its Bader charges in critic2, 3 runs (189 to 190 atoms): 417 to 488 s each on 16 vCPUs (AMD EPYC).", "r²SCAN single points without a core hole and with each, in VASP, from a semilocal warm-up, 3 runs (189 to 190 atoms): 357 to 792 s each on 16 vCPUs (AMD EPYC).", "HSE06 single point without a core hole, in VASP, from a semilocal warm-up, 3 runs (189 to 190 atoms): 898 to 1,372 s each on 16 vCPUs (AMD EPYC).", "HSE06 single point with a core hole, in VASP, from a semilocal warm-up, 5 runs (189 to 190 atoms): 961 to 1,240 s each on 16 vCPUs (AMD EPYC, Intel Xeon).", "PBEsol single points without a core hole and with each, in VASP, from a semilocal warm-up, 3 runs (189 to 190 atoms): 316 to 483 s each on 16 vCPUs (AMD EPYC, Intel Xeon).", "PBEsol single point without a core hole, in VASP, from a semilocal warm-up (190 atoms): 137 s on 16 vCPUs (AMD EPYC)."]}